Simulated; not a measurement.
{"formula": "Cs3Al2Sb3", "space_group": "P2_1/m", "property": "point defect", "of": {"defect": "C on Sb's site", "site": ["Sb", "2e", 0.3171, 0.25, 0.4629]}, "method": {"name": "HSE06 supercell at one k-point, with the atoms held where r²SCAN+rVV10 left them after a search in PBEsol, and corrected for its size", "program": "VASP 6.6.1, with our DFT code for the band gap and the permittivities, and pydefect 0.10.1 for the correction"}, "notes": ["Charges from +3 to −1 were calculated, in a supercell of 48 atoms whose images lie 10.7 Å apart. There, at one mean-value k-point, away from Γ, VASP relaxed 18 defect structures with PBEsol, and then, with r²SCAN+rVV10, the best at each charge that the defect held. A relaxation stops, often at its first step in the second functional, once it is predicted to gain under 4 meV more in the first or 8 meV in the second, and that gain is counted. One that runs out of steps may have up to 50 meV left. The size correction (after Kumagai and Oba) uses a static permittivity of 9.7 to 15.3 by axis. Of three sites it is on the one that is lowest at a charge of −1, by 1.48 and 1.51 eV in PBEsol. Its other charges were started only there, and on another site its levels may differ.", "Only the nearest neighbours are listed, so longer bonds may be left out.", "The remaining notes are on the crystal's structure and ground state.", "Without spin–orbit coupling, a narrow gap in r²SCAN+rVV10 of a compound of Sb, Te, Hg or Tl can be too wide as well as too narrow."], "structure": {"cell": {"a": 8.562, "b": 6.374, "c": 11.609, "beta": 109.52}, "sites": [["Cs", "2e", 0.0352, 0.25, 0.1455], ["Cs", "2e", 0.3499, 0.25, 0.9416], ["Cs", "2e", 0.9632, 0.25, 0.5973], ["Al", "4f", 0.4886, 0.4992, 0.3476], ["Sb", "2e", 0.3171, 0.25, 0.4629], ["Sb", "2e", 0.6812, 0.25, 0.2682], ["Sb", "2e", 0.718, 0.25, 0.8219]], "relaxed_in": "r²SCAN+rVV10", "starting_structure": "a guess, made by putting other elements into another crystal's structure, and relaxing or resizing it with learned potentials"}, "values": {"host_band_gap_eV": 1.26, "stable_charges": [1, -1], "transition_levels": [{"charges": "+1/-1", "above_valence_band_eV": 0.52, "below_conduction_band_eV": 0.74}]}, "ground_state": {"method": "r²SCAN+rVV10", "program": "our DFT code", "energy_above_hull_meV_per_atom": 0, "magnetic_order": "none"}, "notes_on_the_results": {"notes": ["VASP then ran HSE06 on five of the defect's structures and on the perfect cell, with the atoms held. Those are the states that were stable in r²SCAN or might become so, and the hybrid hasn't tested any other charge. The valence-band top is the perfect cell's highest level, moved by r²SCAN's step from its k-point to the true top, and the gap of 1.3 eV is HSE06's by our DFT code. These values leave out spin–orbit coupling, which narrows the ground state's gap by 0.02 eV.", "As the Fermi level rises through the gap, the defect's charge goes from +1 to −1. (+1/−1) lies 0.52 eV above the valence-band top and 0.74 eV below the conduction-band bottom. It takes more than one electron at once (negative U), and there the charge 0 lies 0.18 eV higher.", "Counting from the valence-band top, the study from r²SCAN+rVV10's energies, in the same gap, has (+1/−1) at 0.45 eV.", "At a charge of −1, it has 4 Al at 2.02 Å, where Sb had 4 Al at 2.78 Å and 2 Cs at 3.67 to 3.84 Å (of which 2 Cs are now 4.14 to 4.55 Å away), and lies 1.0 Å off the site. At a charge of +1, it has 4 Al at 1.95 to 2.04 Å and 1 Cs at 3.80 Å, where Sb had 4 Al at 2.78 Å and 2 Cs at 3.67 to 3.84 Å (of which 1 Cs is now 4.66 Å away), and lies 1.0 Å off the site, and 2 Al atoms have moved 0.7 to 0.9 Å towards the defect's site, and two Sb have formed a bond of 3.01 Å."], "on_the_method": {"known_error": "Only two deep acceptors' levels were checked, which were 0.06 and 0.13 eV deeper than measured."}}, "run_times": {"this_property": ["Our DFT code, r²SCAN single point (16 atoms, 18 k-points): 5 s on 4 vCPUs (AMD EPYC).", "Our DFT code, r²SCAN single point (16 atoms, 72 k-points): 6 s on 16 vCPUs (AMD EPYC).", "Our DFT code, r²SCAN single point with band energies, 2 runs (16 atoms, 18 k-points): 6 s (bands at 27 k-points) and 8 s (bands at 56 k-points) on 16 vCPUs (AMD EPYC).", "Our DFT code, r²SCAN single point with band energies (16 atoms, 36 k-points, bands at 4 k-points): 10 s on 4 vCPUs (AMD EPYC).", "Our DFT code, HSE06 single point with band energies (16 atoms, 24 k-points, bands at 4 k-points): 1.8 min on 32 vCPUs (AMD EPYC).", "Our DFT code, r²SCAN DFPT Γ-point phonons, permittivity and Born charges with their ground state (16 atoms, 36 k-points, further k-points of its own for the field's response): 71 s on 16 vCPUs (AMD EPYC).", "pydefect, finite-size charge corrections, 26 runs: 1 to 4 s each on 4 vCPUs (AMD EPYC), summing to 66 s.", "Its runs, timed or not, include those on the perfect crystal, and the semilocal search for the defect's structures."]}}